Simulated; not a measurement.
{"material": "amorphous Si₁O₀.₈N₀.₈ on InP", "family": "amorphous insulators on silicon, germanium and other cubic channels", "design": {"channel": "InP", "host": "Si", "guest": null, "share": 0.3, "nitrogen": 0.5}, "what": "one periodic stack of amorphous Si₁O₀.₈N₀.₈ and InP(001), with two interfaces", "formula": "In48N58O59P40Si67", "method": "A stack is periodic, with two abrupt interfaces on InP(001), and has no native oxide, interlayer, hydrogen or fixed charge. Both of the channel's faces end in In. The insulator has just enough extra anions to take the electrons of the faces' cut bonds. The insulator was melted and quenched between the faces by the learned potential PET-MAD, with every mass set to 25 u, under restraints that keep the channel whole, its back bonds free of anions, the anions apart and the film unpolarised. Then r²SCAN relaxed it for up to about eight steps at one k-point, with the channel's inner planes held, and lined up the two sides by the potentials at their atoms. The insulator's edges are medians over 5 cells of the glass alone, which PET-MAD quenched and r²SCAN relaxed. They are from PBE0 with 1/ε∞ of exact exchange, in one snapshot of PET-MAD's zero-point and 300 K vibrations. The channel's edges are HSE06's at r²SCAN's lattice, with the valence edge raised as spin–orbit coupling raises r²SCAN's. The code is our DFT code, but for the channel's lattice and spin–orbit shift and the glass's ε∞, which are VASP's.", "check_against_measurements": {"summary": "This method failed its check, against internal photoemission from one group on 12 channels and photoemission from seven groups on silicon. Between channels, a change in the insulator's conduction edge over the channel's valence edge was 0.68 eV off (root mean square), where 0.5 was allowed and predicting no change gives 0.70. A change of insulator was 0.69 eV off for electrons, against 0.64, and 0.87 for holes, against 0.92. Without silica, both were about twice as far off as predicting no change. Against internal photoemission, the conduction edges of insulators other than silica lay 0.5 eV too low on silicon, on average, and 0.5 eV too high on germanium. Barriers for holes were 0.7 eV too high on average, and Al₂O₃'s and HfO₂'s on silicon 0.9 to 2.3 eV too high. Nine of the alloy channels weren't compared, SiGe among them. The channel's gap, which the barrier for electrons subtracts, is unchecked, as are the density, the permittivity and the bonds.", "properties": {}}, "caveats": ["The potential feels no long-range field, and it sets where the ions near the interface end up, and so the interface's dipole. Melting eight pairs again in r²SCAN moved their mean barriers by up to 0.7 eV, and the standard errors leave that out.", "A stack has a gap if r²SCAN gives it over 0.3 eV at its one k-point. The others are averaged in, and the mean is unsound if they are the majority.", "By our own rule, a cell is partly crystallised if its cations' strongest Bragg peak is over half a perfect crystal's. Glassy ones have 0.15 to 0.4 of it, and some lie between.", "The hybrid's gaps of these glasses can miss those of real films by about 2 eV either way. Silica's is 9.9 eV against a measured 8.9 (Afanas'ev and Stesmans, 2000)."], "this_stack": {"electron_barrier_ev": null, "hole_barrier_ev": null, "r2scan_gap_at_one_k_point_ev": 0.138}, "mean_of_all_stacks": {"electron_barrier_ev": null, "hole_barrier_ev": null, "percent_with_a_gap": 20.0}, "partly_crystallised": false, "strongest_bragg_peak_of_the_cations": 0.188, "mean_atom_of_the_channel_faces": {"bonds_to_insulator_anions": 1.875, "bonds_to_insulator_cations": 0.312, "bonds_along_the_face": 0.0, "share_with_under_four_bonds": 0.25}, "largest_force_left_ev_angstrom": 0.142, "quench_ps": 13.8, "structure_from_learned_potential": {"lattice_angstrom": [[11.81, 0.0, 0.0], [0.0, 11.81, 0.0], [0.0, 0.0, 33.522]], "sites_fractional": [["In", 0.035, 0.0515, 0.4501], ["In", 0.2269, 0.2484, 0.4445], ["In", 0.0405, 0.5268, 0.4298], ["In", 0.2767, 0.7542, 0.4435], ["In", 0.4802, 0.0511, 0.4412], ["In", 0.7226, 0.2322, 0.4432], ["In", 0.5156, 0.5372, 0.4481], ["In", 0.7587, 0.7676, 0.4135], ["P", 0.1375, 0.3767, 0.3909], ["P", 0.362, 0.1501, 0.3917], ["P", 0.1318, 0.8824, 0.4046], ["P", 0.3908, 0.6355, 0.3941], ["P", 0.623, 0.3884, 0.4018], ["P", 0.8775, 0.1345, 0.4005], ["P", 0.6138, 0.9056, 0.3943], ["P", 0.8938, 0.6282, 0.3864], ["In", 0.9992, 0.2531, 0.3529], ["In", 0.2509, 0.0006, 0.3541], ["In", 0.0204, 0.7685, 0.3511], ["In", 0.2634, 0.5094, 0.3515], ["In", 0.506, 0.2623, 0.3528], ["In", 0.7588, 0.0138, 0.3524], ["In", 0.5084, 0.7616, 0.3507], ["In", 0.75, 0.4967, 0.3524], ["P", 0.125, 0.125, 0.3083], ["P", 0.375, 0.375, 0.3083], ["P", 0.125, 0.625, 0.3083], ["P", 0.375, 0.875, 0.3083], ["P", 0.625, 0.125, 0.3083], ["P", 0.875, 0.375, 0.3083], ["P", 0.625, 0.625, 0.3083], ["P", 0.875, 0.875, 0.3083], ["In", 0.0, 0.0, 0.2642], ["In", 0.25, 0.25, 0.2642], ["In", 0.0, 0.5, 0.2642], ["In", 0.25, 0.75, 0.2642], ["In", 0.5, 0.0, 0.2642], ["In", 0.75, 0.25, 0.2642], ["In", 0.5, 0.5, 0.2642], ["In", 0.75, 0.75, 0.2642], ["P", 0.125, 0.375, 0.2202], ["P", 0.375, 0.125, 0.2202], ["P", 0.125, 0.875, 0.2202], ["P", 0.375, 0.625, 0.2202], ["P", 0.625, 0.375, 0.2202], ["P", 0.875, 0.125, 0.2202], ["P", 0.625, 0.875, 0.2202], ["P", 0.875, 0.625, 0.2202], ["In", 0.0, 0.25, 0.1762], ["In", 0.25, 0.0, 0.1762], ["In", 0.0, 0.75, 0.1762], ["In", 0.25, 0.5, 0.1762], ["In", 0.5, 0.25, 0.1762], ["In", 0.75, 0.0, 0.1762], ["In", 0.5, 0.75, 0.1762], ["In", 0.75, 0.5, 0.1762], ["P", 0.125, 0.125, 0.1321], ["P", 0.375, 0.375, 0.1321], ["P", 0.125, 0.625, 0.1321], ["P", 0.375, 0.875, 0.1321], ["P", 0.625, 0.125, 0.1321], ["P", 0.875, 0.375, 0.1321], ["P", 0.625, 0.625, 0.1321], ["P", 0.875, 0.875, 0.1321], ["In", 0.0113, 0.9946, 0.087], ["In", 0.257, 0.2403, 0.0876], ["In", 0.9954, 0.5035, 0.0871], ["In", 0.2522, 0.7474, 0.0896], ["In", 0.5079, 0.0004, 0.0842], ["In", 0.749, 0.2514, 0.0867], ["In", 0.4956, 0.5007, 0.0894], ["In", 0.7559, 0.748, 0.0878], ["P", 0.1273, 0.3716, 0.0473], ["P", 0.3704, 0.1141, 0.0388], ["P", 0.131, 0.858, 0.043], ["P", 0.3736, 0.6273, 0.0445], ["P", 0.6145, 0.3765, 0.0454], ["P", 0.8941, 0.1348, 0.0447], ["P", 0.6552, 0.884, 0.042], ["P", 0.8647, 0.6173, 0.0391], ["In", 0.9974, 0.2738, 0.998], ["In", 0.2724, 0.9462, 0.9938], ["In", 0.9886, 0.7453, 0.9961], ["In", 0.2434, 0.5007, 0.0038], ["In", 0.4797, 0.2616, 0.9994], ["In", 0.8222, 0.9786, 0.999], ["In", 0.5236, 0.7455, 0.0042], ["In", 0.6719, 0.5477, 0.0021], ["Si", 0.015, 0.4801, 0.9345], ["N", 0.0123, 0.4353, 0.7968], ["Si", 0.6022, 0.6747, 0.7443], ["Si", 0.6596, 0.3428, 0.5346], ["N", 0.9559, 0.0901, 0.9197], ["N", 0.2393, 0.5206, 0.6088], ["Si", 0.7064, 0.8176, 0.9007], ["N", 0.9668, 0.017, 0.7468], ["O", 0.9279, 0.8239, 0.5474], ["Si", 0.1531, 0.1547, 0.8418], ["O", 0.1126, 0.0276, 0.8297], ["Si", 0.7016, 0.9622, 0.6304], ["N", 0.1458, 0.2413, 0.8014], ["N", 0.5294, 0.9723, 0.5262], ["N", 0.3711, 0.9084, 0.6897], ["N", 0.4244, 0.1955, 0.5261], ["Si", 0.0898, 0.071, 0.7254], ["N", 0.9173, 0.4399, 0.5459], ["N", 0.3742, 0.8056, 0.4942], ["N", 0.1634, 0.102, 0.6105], ["O", 0.8462, 0.2279, 0.5762], ["Si", 0.4174, 0.3391, 0.5196], ["O", 0.797, 0.9093, 0.6615], ["Si", 0.6487, 0.0987, 0.8456], ["O", 0.6539, 0.3622, 0.877], ["Si", 0.2541, 0.6405, 0.723], ["O", 0.9102, 0.5707, 0.9407], ["Si", 0.3131, 0.8192, 0.6543], ["O", 0.2502, 0.6169, 0.8835], ["O", 0.2401, 0.8788, 0.62], ["Si", 0.7461, 0.5246, 0.8319], ["N", 0.6685, 0.2112, 0.8151], ["Si", 0.4033, 0.6966, 0.5261], ["O", 0.2651, 0.2852, 0.5937], ["Si", 0.5085, 0.4188, 0.7636], ["Si", 0.9293, 0.885, 0.7646], ["O", 0.255, 0.3977, 0.8981], ["N", 0.2757, 0.6898, 0.672], ["Si", 0.2718, 0.0056, 0.603], ["N", 0.2415, 0.2477, 0.6912], ["N", 0.3122, 0.9956, 0.5548], ["Si", 0.2246, 0.1337, 0.6595], ["Si", 0.8624, 0.4397, 0.4991], ["Si", 0.8914, 0.502, 0.7817], ["N", 0.2205, 0.8119, 0.8337], ["O", 0.1955, 0.5126, 0.5312], ["Si", 0.811, 0.053, 0.918], ["Si", 0.3911, 0.0621, 0.868], ["O", 0.0109, 0.8512, 0.8032], ["O", 0.0643, 0.4945, 0.8889], ["N", 0.3534, 0.0744, 0.6397], ["Si", 0.5244, 0.2309, 0.8155], ["N", 0.9048, 0.2223, 0.8005], ["N", 0.607, 0.1336, 0.4735], ["O", 0.6557, 0.6596, 0.4536], ["Si", 0.857, 0.664, 0.718], ["O", 0.1968, 0.3797, 0.7497], ["O", 0.0526, 0.2924, 0.5831], ["O", 0.8096, 0.5224, 0.8747], ["N", 0.4727, 0.1474, 0.7773], ["O", 0.5889, 0.2778, 0.9532], ["Si", 0.388, 0.9346, 0.5151], ["Si", 0.8622, 0.8584, 0.5072], ["N", 0.0489, 0.2452, 0.865], ["N", 0.6917, 0.4871, 0.9438], ["N", 0.3331, 0.0305, 0.4809], ["N", 0.5081, 0.1471, 0.8573], ["N", 0.9736, 0.9004, 0.9683], ["O", 0.7465, 0.0967, 0.8785], ["O", 0.7382, 0.0924, 0.6254], ["Si", 0.1467, 0.4738, 0.7808], ["Si", 0.4453, 0.8753, 0.926], ["N", 0.3181, 0.3712, 0.4823], ["Si", 0.0991, 0.8933, 0.8393], ["Si", 0.611, 0.3816, 0.9241], ["O", 0.2968, 0.5144, 0.7008], ["N", 0.5793, 0.9527, 0.6602], ["O", 0.9358, 0.4204, 0.4607], ["Si", 0.3276, 0.5584, 0.6483], ["N", 0.3131, 0.743, 0.7509], ["Si", 0.6897, 0.8551, 0.8092], ["O", 0.7457, 0.7004, 0.9212], ["Si", 0.7335, 0.41, 0.6196], ["N", 0.6839, 0.9113, 0.5856], ["N", 0.0701, 0.6649, 0.5753], ["O", 0.605, 0.3172, 0.7489], ["N", 0.487, 0.3716, 0.8142], ["O", 0.1949, 0.5817, 0.4577], ["N", 0.2646, 0.1362, 0.8745], ["O", 0.9681, 0.8182, 0.6264], ["Si", 0.8958, 0.816, 0.668], ["O", 0.576, 0.8414, 0.9137], ["O", 0.1868, 0.1785, 0.5319], ["Si", 0.3251, 0.3665, 0.6927], ["Si", 0.3055, 0.7297, 0.8646], ["Si", 0.169, 0.2401, 0.7485], ["N", 0.603, 0.5572, 0.8427], ["N", 0.4179, 0.3454, 0.7312], ["Si", 0.0125, 0.2286, 0.9132], ["Si", 0.3464, 0.8365, 0.8037], ["N", 0.7891, 0.5662, 0.5088], ["O", 0.3652, 0.4063, 0.9726], ["Si", 0.2735, 0.5095, 0.4916], ["O", 0.8003, 0.8823, 0.7821], ["Si", 0.5129, 0.7002, 0.6036], ["O", 0.7912, 0.9152, 0.916], ["Si", 0.5565, 0.1214, 0.5212], ["Si", 0.5273, 0.6476, 0.812], ["N", 0.3827, 0.9696, 0.8303], ["Si", 0.7234, 0.194, 0.5954], ["N", 0.4111, 0.7162, 0.8292], ["Si", 0.6169, 0.8642, 0.5467], ["O", 0.445, 0.5945, 0.6208], ["Si", 0.0177, 0.2967, 0.8175], ["N", 0.9249, 0.7969, 0.7216], ["Si", 0.7434, 0.689, 0.49], ["N", 0.718, 0.8153, 0.5131], ["Si", 0.5586, 0.8105, 0.6645], ["Si", 0.238, 0.1403, 0.9252], ["N", 0.379, 0.4106, 0.6481], ["O", 0.7605, 0.3393, 0.4982], ["O", 0.4954, 0.1331, 0.6985], ["Si", 0.4831, 0.0088, 0.7961], ["Si", 0.9587, 0.7382, 0.5853], ["O", 0.4058, 0.4101, 0.5613], ["N", 0.8289, 0.6477, 0.5899], ["O", 0.1564, 0.5885, 0.7535], ["O", 0.8737, 0.3996, 0.6213], ["Si", 0.5419, 0.4296, 0.8575], ["Si", 0.0459, 0.9693, 0.9297], ["O", 0.1391, 0.0381, 0.6819], ["Si", 0.3247, 0.404, 0.6012], ["Si", 0.4112, 0.8249, 0.7285], ["Si", 0.7526, 0.6428, 0.6343], ["N", 0.0359, 0.2092, 0.728], ["O", 0.9098, 0.969, 0.4859], ["O", 0.7021, 0.5172, 0.6461], ["Si", 0.454, 0.0236, 0.6718], ["Si", 0.3062, 0.1122, 0.5229], ["O", 0.2116, 0.4847, 0.8242], ["O", 0.7256, 0.6423, 0.7298], ["O", 0.302, 0.6866, 0.5588], ["N", 0.4228, 0.8646, 0.9755], ["Si", 0.9217, 0.161, 0.754], ["N", 0.1843, 0.0141, 0.9437], ["N", 0.6189, 0.9809, 0.8164], ["N", 0.4396, 0.9014, 0.7679], ["O", 0.349, 0.2222, 0.9383], ["N", 0.5232, 0.7381, 0.5545], ["O", 0.5496, 0.3773, 0.507], ["N", 0.6316, 0.7226, 0.6332], ["N", 0.8482, 0.6791, 0.6683], ["O", 0.4428, 0.7997, 0.6312], ["O", 0.1065, 0.5307, 0.9666], ["Si", 0.8114, 0.5385, 0.5583], ["N", 0.4753, 0.4195, 0.9031], ["Si", 0.7697, 0.271, 0.787], ["O", 0.7545, 0.0915, 0.9591], ["N", 0.5233, 0.5633, 0.7653], ["O", 0.8629, 0.7521, 0.4702], ["Si", 0.4988, 0.2229, 0.7347], ["O", 0.2073, 0.0991, 0.7499], ["O", 0.6775, 0.2897, 0.6275], ["Si", 0.9273, 0.3383, 0.5817], ["N", 0.7763, 0.4176, 0.7959], ["O", 0.3564, 0.7936, 0.9031], ["O", 0.7232, 0.8076, 0.8532], ["N", 0.6397, 0.2054, 0.5531], ["Si", 0.1936, 0.497, 0.8721], ["Si", 0.1598, 0.2119, 0.5793], ["O", 0.8337, 0.6093, 0.807], ["N", 0.402, 0.5795, 0.4956], ["O", 0.4212, 0.0053, 0.9114], ["Si", 0.3607, 0.3617, 0.9258], ["Si", 0.191, 0.6025, 0.5697], ["O", 0.7924, 0.205, 0.7423], ["N", 0.6135, 0.745, 0.7889], ["N", 0.5303, 0.7534, 0.7096], ["O", 0.1336, 0.2242, 0.9387], ["N", 0.9599, 0.3429, 0.9406], ["O", 0.0562, 0.8925, 0.8871], ["Si", 0.7854, 0.5687, 0.9189], ["O", 0.919, 0.5548, 0.7377], ["N", 0.7005, 0.4424, 0.5701]]}, "structure_after_r2scan": {"lattice_angstrom": [[11.81, 0.0, 0.0], [0.0, 11.81, 0.0], [0.0, 0.0, 33.522]], "sites_fractional": [["In", 0.976, 0.9904, 0.4426], ["In", 0.2707, 0.2711, 0.4378], ["In", 0.0255, 0.5165, 0.4337], ["In", 0.2671, 0.7405, 0.4478], ["In", 0.4709, 0.0351, 0.4475], ["In", 0.7046, 0.2297, 0.4483], ["In", 0.4984, 0.5298, 0.4524], ["In", 0.7461, 0.7558, 0.416], ["P", 0.13, 0.3722, 0.3929], ["P", 0.3717, 0.1363, 0.3917], ["P", 0.1258, 0.8719, 0.4051], ["P", 0.3815, 0.6309, 0.3957], ["P", 0.6145, 0.3851, 0.4041], ["P", 0.8652, 0.1361, 0.4024], ["P", 0.6065, 0.8993, 0.3969], ["P", 0.8872, 0.6224, 0.3885], ["In", 0.996, 0.2471, 0.3532], ["In", 0.2446, 0.9973, 0.3541], ["In", 0.0112, 0.7599, 0.3511], ["In", 0.2568, 0.5053, 0.3521], ["In", 0.5071, 0.2606, 0.3526], ["In", 0.7506, 0.0064, 0.3534], ["In", 0.5026, 0.7553, 0.3519], ["In", 0.7439, 0.4912, 0.3535], ["P", 0.125, 0.125, 0.3083], ["P", 0.375, 0.375, 0.3083], ["P", 0.125, 0.625, 0.3083], ["P", 0.375, 0.875, 0.3083], ["P", 0.625, 0.125, 0.3083], ["P", 0.875, 0.375, 0.3083], ["P", 0.625, 0.625, 0.3083], ["P", 0.875, 0.875, 0.3083], ["In", 0.0, 0.0, 0.2642], ["In", 0.25, 0.25, 0.2642], ["In", 0.0, 0.5, 0.2642], ["In", 0.25, 0.75, 0.2642], ["In", 0.5, 0.0, 0.2642], ["In", 0.75, 0.25, 0.2642], ["In", 0.5, 0.5, 0.2642], ["In", 0.75, 0.75, 0.2642], ["P", 0.125, 0.375, 0.2202], ["P", 0.375, 0.125, 0.2202], ["P", 0.125, 0.875, 0.2202], ["P", 0.375, 0.625, 0.2202], ["P", 0.625, 0.375, 0.2202], ["P", 0.875, 0.125, 0.2202], ["P", 0.625, 0.875, 0.2202], ["P", 0.875, 0.625, 0.2202], ["In", 0.0, 0.25, 0.1762], ["In", 0.25, 0.0, 0.1762], ["In", 0.0, 0.75, 0.1762], ["In", 0.25, 0.5, 0.1762], ["In", 0.5, 0.25, 0.1762], ["In", 0.75, 0.0, 0.1762], ["In", 0.5, 0.75, 0.1762], ["In", 0.75, 0.5, 0.1762], ["P", 0.125, 0.125, 0.1321], ["P", 0.375, 0.375, 0.1321], ["P", 0.125, 0.625, 0.1321], ["P", 0.375, 0.875, 0.1321], ["P", 0.625, 0.125, 0.1321], ["P", 0.875, 0.375, 0.1321], ["P", 0.625, 0.625, 0.1321], ["P", 0.875, 0.875, 0.1321], ["In", 0.0137, 0.9894, 0.0867], ["In", 0.2557, 0.2423, 0.088], ["In", 0.9971, 0.5012, 0.0879], ["In", 0.252, 0.7482, 0.0888], ["In", 0.5053, 0.0012, 0.0852], ["In", 0.7563, 0.242, 0.0874], ["In", 0.5024, 0.4957, 0.0888], ["In", 0.7547, 0.7443, 0.088], ["P", 0.1268, 0.3731, 0.0467], ["P", 0.3576, 0.1058, 0.0402], ["P", 0.115, 0.841, 0.0423], ["P", 0.3776, 0.622, 0.0436], ["P", 0.6043, 0.3481, 0.0472], ["P", 0.8981, 0.1276, 0.0437], ["P", 0.6545, 0.8815, 0.0421], ["P", 0.8637, 0.6101, 0.0395], ["In", 0.0044, 0.266, 0.9974], ["In", 0.2433, 0.9472, 0.9948], ["In", 0.9809, 0.719, 0.9858], ["In", 0.2316, 0.5085, 0.0023], ["In", 0.4558, 0.2461, 0.9955], ["In", 0.823, 0.9708, 0.9979], ["In", 0.4943, 0.7761, 0.0107], ["In", 0.7219, 0.4739, 0.0055], ["Si", 0.9946, 0.4836, 0.9353], ["N", 0.9902, 0.4334, 0.7991], ["Si", 0.5789, 0.6712, 0.7459], ["Si", 0.6431, 0.3375, 0.5388], ["N", 0.9353, 0.0883, 0.9221], ["N", 0.215, 0.5164, 0.6112], ["Si", 0.6834, 0.8187, 0.9027], ["N", 0.94, 0.0134, 0.7484], ["O", 0.903, 0.8198, 0.5504], ["Si", 0.1318, 0.1536, 0.8423], ["O", 0.0918, 0.0259, 0.832], ["Si", 0.6785, 0.9592, 0.6325], ["N", 0.1238, 0.2398, 0.8022], ["N", 0.5044, 0.9691, 0.5276], ["N", 0.3473, 0.9067, 0.6918], ["N", 0.4056, 0.1943, 0.5291], ["Si", 0.0631, 0.0665, 0.7269], ["N", 0.8968, 0.4369, 0.5489], ["N", 0.3493, 0.8064, 0.4979], ["N", 0.1387, 0.1021, 0.6125], ["O", 0.8282, 0.226, 0.5799], ["Si", 0.4042, 0.3378, 0.5245], ["O", 0.7704, 0.8995, 0.6633], ["Si", 0.6273, 0.0964, 0.8473], ["O", 0.6367, 0.3632, 0.879], ["Si", 0.2303, 0.6404, 0.7254], ["O", 0.8884, 0.5751, 0.9423], ["Si", 0.2887, 0.8178, 0.6566], ["O", 0.232, 0.6161, 0.8861], ["O", 0.2173, 0.8768, 0.6216], ["Si", 0.725, 0.5246, 0.8332], ["N", 0.6478, 0.2096, 0.8176], ["Si", 0.3791, 0.6977, 0.5301], ["O", 0.2483, 0.2818, 0.5933], ["Si", 0.4844, 0.4159, 0.7657], ["Si", 0.9063, 0.8811, 0.7662], ["O", 0.2329, 0.3986, 0.9001], ["N", 0.2498, 0.6888, 0.6745], ["Si", 0.2463, 0.0049, 0.6052], ["N", 0.2147, 0.2446, 0.6941], ["N", 0.2858, 0.9978, 0.5565], ["Si", 0.1991, 0.1304, 0.662], ["Si", 0.8428, 0.4349, 0.5024], ["Si", 0.8695, 0.4991, 0.7834], ["N", 0.2006, 0.8102, 0.836], ["O", 0.1752, 0.5057, 0.5333], ["Si", 0.79, 0.0499, 0.9196], ["Si", 0.3693, 0.0624, 0.8684], ["O", 0.9916, 0.8487, 0.8042], ["O", 0.0447, 0.4997, 0.8906], ["N", 0.3279, 0.0726, 0.6419], ["Si", 0.5038, 0.2287, 0.817], ["N", 0.8826, 0.2195, 0.8023], ["N", 0.5913, 0.129, 0.4778], ["O", 0.6373, 0.6508, 0.4541], ["Si", 0.8331, 0.6584, 0.7201], ["O", 0.1712, 0.3779, 0.7507], ["O", 0.0347, 0.2957, 0.5873], ["O", 0.7876, 0.5265, 0.8768], ["N", 0.4512, 0.1446, 0.7793], ["O", 0.5775, 0.2763, 0.9551], ["Si", 0.3604, 0.9363, 0.5177], ["Si", 0.8297, 0.8477, 0.5119], ["N", 0.0286, 0.2453, 0.8665], ["N", 0.6741, 0.485, 0.9468], ["N", 0.3103, 0.0345, 0.4824], ["N", 0.4875, 0.1457, 0.8592], ["N", 0.963, 0.887, 0.9675], ["O", 0.722, 0.096, 0.8816], ["O", 0.7239, 0.0872, 0.629], ["Si", 0.1231, 0.4718, 0.7821], ["Si", 0.4229, 0.8801, 0.9271], ["N", 0.312, 0.3747, 0.4851], ["Si", 0.0793, 0.8907, 0.8398], ["Si", 0.5916, 0.3803, 0.9252], ["O", 0.2741, 0.514, 0.7032], ["N", 0.555, 0.9515, 0.6618], ["O", 0.9139, 0.4153, 0.4631], ["Si", 0.3016, 0.5551, 0.6516], ["N", 0.2898, 0.7428, 0.7536], ["Si", 0.6667, 0.8511, 0.8112], ["O", 0.7169, 0.7014, 0.9252], ["Si", 0.7123, 0.4062, 0.6234], ["N", 0.6604, 0.9143, 0.5865], ["N", 0.0432, 0.6575, 0.5755], ["O", 0.5803, 0.3143, 0.7512], ["N", 0.4658, 0.3694, 0.8166], ["O", 0.1786, 0.5753, 0.4599], ["N", 0.2437, 0.139, 0.8754], ["O", 0.9462, 0.8119, 0.6291], ["Si", 0.8718, 0.8096, 0.6706], ["O", 0.5564, 0.8508, 0.9178], ["O", 0.163, 0.1807, 0.5332], ["Si", 0.2987, 0.3642, 0.6962], ["Si", 0.2865, 0.7293, 0.8664], ["Si", 0.1445, 0.2368, 0.7485], ["N", 0.5826, 0.5563, 0.8449], ["N", 0.3921, 0.3426, 0.7343], ["Si", 0.9912, 0.2281, 0.9141], ["Si", 0.3251, 0.8326, 0.8044], ["N", 0.7644, 0.5581, 0.5114], ["O", 0.3465, 0.4039, 0.9736], ["Si", 0.2569, 0.5088, 0.4952], ["O", 0.78, 0.8766, 0.7857], ["Si", 0.4876, 0.6963, 0.6074], ["O", 0.7756, 0.9115, 0.9167], ["Si", 0.5373, 0.1183, 0.5256], ["Si", 0.5058, 0.6449, 0.8135], ["N", 0.3611, 0.9674, 0.8321], ["Si", 0.7064, 0.1895, 0.5996], ["N", 0.3903, 0.7139, 0.8312], ["Si", 0.59, 0.8602, 0.5499], ["O", 0.4191, 0.5915, 0.6244], ["Si", 0.9959, 0.2942, 0.8183], ["N", 0.9009, 0.7917, 0.7238], ["Si", 0.7183, 0.6798, 0.4925], ["N", 0.6884, 0.8041, 0.5162], ["Si", 0.5355, 0.8091, 0.6669], ["Si", 0.2188, 0.1383, 0.9254], ["N", 0.3528, 0.4064, 0.6514], ["O", 0.7438, 0.3314, 0.502], ["O", 0.4709, 0.132, 0.7003], ["Si", 0.4619, 0.006, 0.7976], ["Si", 0.9341, 0.7319, 0.5884], ["O", 0.3879, 0.4119, 0.5648], ["N", 0.8048, 0.6437, 0.5925], ["O", 0.1324, 0.5878, 0.7555], ["O", 0.8525, 0.3991, 0.6247], ["Si", 0.5234, 0.428, 0.8587], ["Si", 0.027, 0.9655, 0.9292], ["O", 0.1129, 0.034, 0.6833], ["Si", 0.303, 0.4006, 0.6044], ["Si", 0.3884, 0.8231, 0.7304], ["Si", 0.7273, 0.6386, 0.637], ["N", 0.0101, 0.205, 0.7295], ["O", 0.8696, 0.961, 0.4887], ["O", 0.6765, 0.5134, 0.6491], ["Si", 0.4296, 0.0222, 0.6738], ["Si", 0.2832, 0.1156, 0.525], ["O", 0.1907, 0.484, 0.8254], ["O", 0.7016, 0.6358, 0.7315], ["O", 0.2742, 0.6827, 0.5606], ["N", 0.3967, 0.8756, 0.9767], ["Si", 0.8965, 0.1576, 0.7554], ["N", 0.1631, 0.0137, 0.9442], ["N", 0.5975, 0.9777, 0.8188], ["N", 0.4193, 0.8986, 0.7697], ["O", 0.3289, 0.2217, 0.9402], ["N", 0.4963, 0.7373, 0.5585], ["O", 0.5349, 0.3746, 0.5104], ["N", 0.6078, 0.7206, 0.6354], ["N", 0.8254, 0.6726, 0.6704], ["O", 0.4184, 0.7972, 0.6338], ["O", 0.0812, 0.5483, 0.9685], ["Si", 0.7895, 0.5337, 0.5614], ["N", 0.4571, 0.4168, 0.905], ["Si", 0.7479, 0.2692, 0.7891], ["O", 0.7361, 0.0819, 0.9621], ["N", 0.5005, 0.5604, 0.7675], ["O", 0.8388, 0.7448, 0.4739], ["Si", 0.4741, 0.2209, 0.7367], ["O", 0.1803, 0.0939, 0.7515], ["O", 0.6589, 0.2848, 0.6315], ["Si", 0.9081, 0.3375, 0.5856], ["N", 0.7547, 0.4159, 0.7983], ["O", 0.3393, 0.791, 0.9056], ["O", 0.6958, 0.8013, 0.8557], ["N", 0.6208, 0.201, 0.5574], ["Si", 0.1739, 0.4983, 0.873], ["Si", 0.1383, 0.2119, 0.5813], ["O", 0.8145, 0.6079, 0.8087], ["N", 0.3818, 0.584, 0.4977], ["O", 0.3938, 0.0087, 0.913], ["Si", 0.3403, 0.362, 0.9264], ["Si", 0.1657, 0.5963, 0.5723], ["O", 0.7673, 0.2027, 0.7445], ["N", 0.5917, 0.7419, 0.7904], ["N", 0.5063, 0.7498, 0.7114], ["O", 0.1134, 0.2219, 0.9407], ["N", 0.9454, 0.3464, 0.9434], ["O", 0.0351, 0.889, 0.8876], ["Si", 0.7612, 0.5727, 0.9205], ["O", 0.8956, 0.5485, 0.7391], ["N", 0.68, 0.4376, 0.5738]]}, "definitions": "The barrier for holes is the channel's valence edge less the insulator's, and that for electrons is the insulator's conduction edge less the channel's. By our own rule, the glass's valence edge passes over one filled level for every 20 anions, which in oxides usually puts it 0.2 to 0.7 eV under the highest, and with nitrogen can put it further. Its conduction edge passes over up to as many empty levels that are spread over fewer than ten atoms.", "notes_on_the_results": {"why_null": "Most of this design's stacks have no gap, so charge can cross their interfaces and pin the line-up. The mean barriers are left null, as are those of each stack with no gap."}, "run_times": ["r²SCAN and HSE06 on the channel's crystal in our DFT code (8 atoms): 28 s on 16 vCPUs (AMD EPYC).", "melt, quench and vibrations of the glass with PET-MAD, 6 runs (125 atoms): 1,807 to 3,124 s each on 4 vCPUs (AMD EPYC).", "r²SCAN relaxation of the glass in our DFT code, 5 runs (125 atoms): 89 to 434 s each on 16 vCPUs (AMD EPYC).", "levels of the glass in our DFT code, once with HSE06 and twice with dielectric-dependent PBE0, 5 runs (125 atoms): 281 to 481 s each on 16 vCPUs (AMD EPYC, Intel Xeon).", "r²SCAN relaxation of the glass in our DFT code, with no result: 279 s on 16 vCPUs (AMD EPYC).", "melt and quench of the insulator on the channel with PET-MAD, 10 runs (272 atoms): 718 to 1,257 s each on 16 vCPUs (Intel Xeon).", "r²SCAN relaxation of the stack in our DFT code, 10 runs (272 atoms): 244 to 571 s each on 16 vCPUs (AMD EPYC, Intel Xeon)."]}